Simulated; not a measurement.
{"formula": "SBr3Cl", "space_group": "Pmn2_1", "property": "Bader charges", "method": {"name": "r²SCAN+rVV10, with Bader's analysis of the density", "program": "our DFT code", "known_error": "In our tests on over 100 crystals, our DFT code's and VASP's mean charges of an element differed by 0.01 e in the median, and by about 0.3 e at most, in perchlorates, where our DFT code's match a calculation with all the electrons."}, "notes": ["Sites are numbered by element in the order of the structure's list, and are given only where an element's atoms differ by 0.05 e or more.", "A Bader charge is not an oxidation state: in a salt it's usually smaller, and in an alloy it also counts how the atoms share the space.", "Our own script averages the atoms' charges, and gives any maximum of the density on a bond between two like atoms of a non-metal or metalloid to those atoms.", "The remaining notes are on the crystal's structure and ground state.", "The gap of a halide in r²SCAN+rVV10 is typically 25 to 35% too narrow, by our tests."], "caution": "The crystal's structure or ground state is in some doubt; see the notes after the results.", "structure": {"cell": {"a": 7.741, "b": 8.243, "c": 4.969}, "sites": [["S", "2a", 0, 0.1843, 0], ["Br", "2a", 0, 0.8066, 0.1499], ["Br", "4b", 0.2317, 0.1928, 0.2952], ["Cl", "2a", 0, 0.4131, 0.8559]], "relaxed_in": "r²SCAN+rVV10", "starting_structure": "a calculated one from the Alexandria database"}, "values": {"mean_charges_e": {"S": 0.4, "Br": -0.07, "Cl": -0.18}, "charges_of_unlike_sites_e": {"Br1": -0.27, "Br2": 0.03}, "mean_basin_volumes_Å3": {"S": 20.0, "Br": 33.5, "Cl": 31.1}}, "ground_state": {"method": "r²SCAN+rVV10", "program": "our DFT code", "energy_above_hull_meV_per_atom": 16, "magnetic_order": "none"}, "notes_on_the_results": {"notes": ["The basins leave out 4% of the cell, where the density is under 0.001 electrons per bohr³.", "The remaining notes are on the crystal's structure and ground state.", "The crystal's relaxation moved far from the starting structure.", "Another structure of this formula, one from Alexandria in space group Ama2, lies 15 meV per atom below the crystal."]}, "run_times": {"this_property": ["Our DFT code, r²SCAN+rVV10 single point with Bader charges (10 atoms, 128 k-points): 60 s on 4 vCPUs (Intel Xeon)."]}}